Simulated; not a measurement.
{"material": "amorphous Hf₇₄Zr₁₈La₈ oxynitride with 37% N", "family": "amorphous high-κ oxides", "design": {"base": "Hf", "second": "La", "second_percent": 8, "third": "Zr", "third_percent": 18, "fourth": null, "fourth_percent": 0, "nitrogen": 37}, "nominal_atomic_percent": {"Hf": 27.88, "La": 3.01, "N": 23.06, "O": 39.26, "Zr": 6.78}, "method": "One cell of this glass, which learned potentials quenched from the melt and DFT then relaxed. One cell's values scatter about the glass's. Springs kept the hot anions from pairing. So fast a quench leaves more disorder than a real glass has, and the composition may really crystallise or unmix. VASP then calculated the cells in r²SCAN+rVV10 at one k-point, without spin. A cell counts as relaxed if no force is over 0.15 eV/Å. A learned potential proposes how the ions follow a strain or a field, and directions in which it slides are pinned. That can leave one cell's modulus a fifth too high. The moduli are Voigt's averages, an upper bound. Neighbours are counted within 1.32 times the cation's usual distance to its three nearest anions, and their means are over the cations. The mean bond length averages each kind of bond's median. The formation energy is from the elements' crystals and molecules, whose runs had their own cutoff and k-meshes, with no correction. The electrons' responses are plain r²SCAN's. The spectrum is of independent electrons on a finer mesh, with the empty bands raised by HSE06's shift. Tauc's line is fitted where α is 30,000 to 200,000 per cm, and no gap is given where it ends well below the cells' lowest transitions. The index is at 633 nm, from ε∞ in a finite field, with that spectrum's dispersion.", "check_against_measurements": {"summary": "Against measurements on dense films and bulk glasses of oxides and oxynitrides, this method's mean error, and its root-mean-square error in a change, were: density 1% low and 5% (45 cases); Young's modulus 18% low and 21% (29 cases); index 1% high and 3% (34 cases); dielectric constant κ 3% low and 37% (76 cases); Tauc gap 13% low and 23% (31 cases, and 1 with no value). Over amorphous materials of all sorts, they were 1% high and 2% for 50 bond lengths, and 1% high and 13% for 53 coordination numbers. No formation energy or thermal conductivity was compared.", "properties": {"density": {"bar": "met", "least_change_taken_as_resolved": "12%"}, "Young's modulus": {"bar": "missed, with an error in a change of 21% (23% among films), against a bar of 11% and 64% for predicting no change", "least_change_taken_as_resolved": "26%"}, "refractive index": {"bar": "missed, with an error in a change of 4.1% among films, against a bar of 3.5% and 19% for predicting no change", "least_change_taken_as_resolved": "7%"}, "dielectric constant κ": {"bar": "missed, with an error in a change of 37% (45% among films), against a bar of 15% and 90% for predicting no change", "least_change_taken_as_resolved": "57%"}, "Tauc gap": {"bar": "missed, with an error in a change of 23%, against a bar of 9% and 39% for predicting no change", "least_change_taken_as_resolved": "26%"}, "mean bond length": {"bar": "missed, with an error in a change of 2.7% among films, against a bar of 2% and 22% for predicting no change", "least_change_taken_as_resolved": "4%"}, "mean coordination number": {"bar": "missed, with an error in a change of 13% (15% among films), against a bar of 10% and 69% for predicting no change", "least_change_taken_as_resolved": "17%"}}}, "atoms_in_the_cell": {"Hf": 27, "La": 3, "N": 23, "O": 38, "Zr": 7}, "density_g_per_cm3": 8.751, "youngs_modulus_gpa": 135.251, "mean_coordination": 6.0, "mean_bond_length_angstrom": 2.168, "formation_energy_ev_per_atom": -2.9, "static_dielectric_constant": 26.37, "refractive_index": 2.416, "tauc_gap_ev": 3.206, "bulk_modulus_gpa": 136.592, "shear_modulus_gpa": 50.657, "electronic_dielectric_constant": 5.494, "hse06_gap_between_levels_at_gamma_ev": 2.801, "failures": [], "structure_from_the_learned_potential": {"cubic_cell_side_angstrom": 10.894, "positions_angstrom": {"Hf": [[9.904, 3.798, 8.285], [5.257, 5.668, 6.59], [8.518, 6.357, 7.172], [5.533, 7.691, 9.578], [10.075, 6.629, 10.374], [7.724, 4.867, 4.557], [7.159, 2.716, 6.972], [7.822, 8.006, 4.481], [10.76, 8.798, 6.591], [2.868, 5.18, 3.251], [8.408, 0.14, 5.728], [9.917, 4.312, 1.65], [2.726, 7.17, 0.807], [7.371, 5.01, 10.073], [5.858, 5.071, 1.936], [7.811, 7.529, 1.493], [0.423, 0.942, 8.311], [2.253, 6.135, 8.816], [2.477, 0.11, 0.869], [7.596, 1.948, 10.764], [5.206, 9.402, 6.445], [2.801, 0.531, 6.223], [10.004, 9.81, 2.926], [1.853, 3.882, 6.585], [2.359, 9.26, 8.774], [2.309, 9.131, 3.407], [10.489, 0.769, 0.453]], "La": [[8.206, 9.823, 9.036], [5.035, 2.296, 4.37], [0.874, 1.821, 3.644]], "N": [[3.549, 7.748, 9.727], [4.043, 0.555, 2.162], [3.305, 1.994, 10.596], [0.925, 10.274, 2.143], [1.747, 7.033, 2.698], [7.02, 6.578, 5.803], [9.269, 2.434, 1.267], [3.894, 10.409, 7.963], [4.224, 3.678, 2.47], [7.053, 6.306, 3.13], [1.579, 7.699, 7.556], [8.641, 4.302, 6.635], [1.211, 10.629, 9.975], [7.381, 1.847, 5.044], [6.682, 1.043, 1.737], [9.447, 7.769, 2.831], [9.658, 0.768, 3.905], [3.292, 5.171, 7.331], [1.482, 5.259, 5.035], [8.657, 5.639, 0.789], [9.108, 5.577, 8.992], [6.985, 9.586, 5.523], [6.384, 3.615, 0.368]], "O": [[9.133, 10.468, 1.282], [8.819, 8.133, 10.688], [6.302, 8.874, 8.198], [0.333, 2.483, 9.731], [9.528, 9.341, 4.993], [6.903, 8.987, 2.803], [0.049, 2.533, 6.969], [9.647, 4.794, 3.626], [4.477, 7.529, 6.914], [5.295, 2.687, 7.734], [2.68, 2.463, 5.267], [5.943, 0.974, 10.088], [6.056, 4.056, 5.637], [6.226, 6.428, 0.246], [7.59, 0.847, 7.501], [2.378, 1.834, 7.794], [7.018, 3.649, 3.073], [6.201, 9.017, 0.126], [1.839, 10.828, 4.577], [9.721, 6.92, 5.62], [1.066, 7.343, 10.401], [0.103, 4.797, 0.024], [1.214, 4.122, 2.247], [9.463, 8.073, 7.953], [0.785, 4.824, 8.163], [4.137, 6.23, 1.917], [4.115, 5.796, 4.784], [1.225, 1.747, 1.302], [6.324, 5.953, 8.496], [7.999, 3.17, 9.087], [9.25, 0.888, 9.769], [1.343, 10.284, 7.172], [3.342, 9.05, 1.472], [3.678, 8.753, 4.868], [9.872, 10.618, 7.292], [2.737, 5.202, 10.639], [4.635, 0.338, 5.548], [1.048, 8.202, 4.89]], "Zr": [[0.026, 6.526, 3.926], [2.685, 7.052, 5.817], [4.825, 2.235, 1.088], [8.095, 1.795, 3.031], [4.332, 1.386, 8.857], [5.674, 10.136, 1.725], [1.726, 3.469, 0.161]]}}, "structure_relaxed_by_dft": {"cubic_cell_side_angstrom": 10.889, "positions_angstrom": {"Hf": [[9.924, 3.801, 8.318], [5.241, 5.651, 6.575], [8.481, 6.35, 7.181], [5.534, 7.667, 9.569], [10.068, 6.655, 10.326], [7.703, 4.84, 4.559], [7.171, 2.722, 6.979], [7.817, 7.992, 4.473], [10.75, 8.784, 6.589], [2.857, 5.176, 3.244], [8.409, 0.138, 5.733], [9.914, 4.339, 1.625], [2.714, 7.176, 0.816], [7.362, 4.99, 10.052], [5.842, 5.089, 1.926], [7.784, 7.541, 1.457], [0.39, 0.927, 8.322], [2.271, 6.116, 8.811], [2.484, 0.118, 0.874], [7.589, 1.934, 10.747], [5.205, 9.384, 6.44], [2.794, 0.525, 6.227], [9.981, 9.807, 2.916], [1.847, 3.868, 6.583], [2.353, 9.249, 8.77], [2.298, 9.14, 3.419], [10.501, 0.784, 0.465]], "La": [[8.205, 9.807, 9.042], [5.028, 2.282, 4.363], [0.862, 1.837, 3.659]], "N": [[3.558, 7.758, 9.726], [4.066, 0.557, 2.181], [3.309, 1.976, 10.611], [0.902, 10.312, 2.149], [1.753, 7.035, 2.718], [6.998, 6.556, 5.774], [9.271, 2.456, 1.241], [3.895, 10.397, 7.952], [4.186, 3.681, 2.452], [7.039, 6.31, 3.125], [1.582, 7.684, 7.542], [8.643, 4.312, 6.639], [1.247, 10.634, 9.97], [7.401, 1.869, 5.051], [6.713, 1.059, 1.753], [9.449, 7.743, 2.822], [9.655, 0.781, 3.91], [3.278, 5.153, 7.314], [1.482, 5.244, 5.026], [8.658, 5.668, 0.753], [9.087, 5.56, 8.984], [6.996, 9.573, 5.516], [6.398, 3.591, 0.362]], "O": [[9.118, 10.493, 1.267], [8.841, 8.169, 10.695], [6.304, 8.866, 8.193], [0.352, 2.487, 9.734], [9.523, 9.354, 4.981], [6.951, 9.021, 2.792], [0.034, 2.508, 6.978], [9.619, 4.751, 3.622], [4.465, 7.515, 6.917], [5.312, 2.712, 7.783], [2.672, 2.442, 5.258], [5.92, 0.917, 10.143], [6.053, 4.031, 5.652], [6.221, 6.395, 0.239], [7.577, 0.84, 7.506], [2.391, 1.846, 7.793], [6.956, 3.647, 3.075], [6.247, 8.954, 0.135], [1.812, 10.82, 4.586], [9.688, 6.938, 5.621], [1.083, 7.334, 10.386], [0.103, 4.805, 10.868], [1.177, 4.154, 2.23], [9.513, 8.028, 8.003], [0.8, 4.822, 8.158], [4.128, 6.231, 1.904], [4.116, 5.797, 4.77], [1.249, 1.758, 1.304], [6.339, 5.957, 8.476], [8.031, 3.15, 9.099], [9.309, 0.878, 9.728], [1.328, 10.28, 7.185], [3.278, 9.066, 1.469], [3.663, 8.775, 4.889], [9.853, 10.576, 7.295], [2.753, 5.2, 10.63], [4.64, 0.337, 5.557], [1.036, 8.199, 4.882]], "Zr": [[10.884, 6.515, 3.936], [2.673, 7.052, 5.809], [4.818, 2.239, 1.105], [8.112, 1.834, 3.035], [4.32, 1.391, 8.854], [5.729, 10.162, 1.698], [1.731, 3.48, 0.166]]}}, "run_times": ["melt and quench on the learned potential PET-MAD-S 1.6 (with VASP's single points, to correct its pressure), 6 runs (98 to 101 atoms): 7,069 to 14,544 s each on 4 vCPUs (AMD EPYC).", "r²SCAN+rVV10 relaxation in VASP, 6 runs (98 to 101 atoms): 674 to 3,944 s each on 16 vCPUs (AMD EPYC).", "r²SCAN response to a field in VASP, 4 runs (98 to 101 atoms): 1,855 to 3,583 s each on 16 vCPUs (AMD EPYC, Intel Xeon).", "r²SCAN+rVV10 force constants in VASP, 4 runs (98 to 101 atoms): 828 to 904 s each on 16 vCPUs (AMD EPYC).", "r²SCAN+rVV10 elastic constants in VASP, 6 runs (98 to 101 atoms): 1,246 to 3,095 s each on 16 vCPUs (AMD EPYC, Intel Xeon).", "HSE06 levels in VASP, 4 runs (98 to 101 atoms): 261 to 529 s each on 16 vCPUs (AMD EPYC, Intel Xeon).", "r²SCAN optical spectrum in VASP, 4 runs (98 to 101 atoms): 681 to 1,295 s each on 16 vCPUs (AMD EPYC, Intel Xeon)."]}